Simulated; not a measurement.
{"material": "Ta(110) on Hf-ended SrHfO₃(010) (orthorhombic perovskite structure)", "family": "metal films on oxides and halides", "design": {"metal": "Ta(110)", "substrate": "SrHfO3(010):Hf"}, "interface": "Ta(110) on Hf-ended SrHfO₃(010) (orthorhombic perovskite structure)", "metal_structure": "bcc", "model": "A clean film on a clean face, at 0 K. It is strained to a common cell with at least six of its atoms to a layer, and never to a smaller one or a multiple of that, even where the two lattices match, so it usually meets the face at many different sites. The work of adhesion is the work to part them, or twice the metal's surface energy if that is less. The contact angle follows from it by the Young–Dupré equation.", "method": "r²SCAN+rVV10 with PAW at 450 eV, in the DFT code. The learned potential PET-MAD searched for the face's reconstruction and the film's placing, and DFT relaxed the lowest that it found, with the ceramic's lower half held and the film's outer layers rigid. There is no dipole correction. Each material's crystal and surface energy, and an insulator's band edges, were calculated once beforehand, and aren't among this design's timed runs.", "check_against_measurements": {"summary": "The work of adhesion was compared with published wetting, mostly read at second hand (Harding 1970, Ogino 1973, Li 1992, Gladkikh 2015, and others). Nearly all is of liquid drops, whose works were divided by 0.78, the median ratio of the liquids' measured tensions to the calculated surface energies. On 46 pairs, changes were 0.73 J/m² off, against 0.84 for predicting none, but changes of substrate alone were no better than predicting none, and Fe, Co and Ni on silica came out about 1 J/m² too low. So the least change is supported only for a change of metal. A single contact angle, fitted to all pairs, does better, at 0.60. Pairs that reacted in the laboratory were left out, though some are allowed here, such as Ti on MgO. The angle was not scored, and the height and the barrier are unchecked. Three pairs that were found later, on Y₂O₃ and BaTiO₃, were missed by 0.4 to 0.6 J/m², and leave those figures nearly as they are. Only 16 of the listed crystals were compared, so the rest are unchecked, as are films of Sb, Bi and compounds.", "properties": {"work of adhesion": {"bar": "missed, with an error in a change of 0.73 J/m² where at most 0.45 was allowed, and 73% of signs right where 80% were needed", "least_change_taken_as_resolved": "0.8 J/m²"}}, "failed": {"a work of adhesion's change between two substrates": "an error in a change of 0.68 J/m², against a bar of 0.45 and 0.60 for predicting no change"}}, "warnings": ["This face's ending names its highest atoms, or an ionic crystal's highest cation, which needn't make up its whole outer plane."], "work_of_adhesion_J_per_m2": 1.93, "work_to_part_J_per_m2": 1.93, "work_to_part_before_sides_relax_J_per_m2": 3.55, "work_to_part_by_PET_MAD_J_per_m2": 1.45, "given_back_as_sides_relax_J_per_m2": {"film": 0.75, "ceramic": 0.87}, "contact_angle_degrees": 109, "metal_surface_energy_J_per_m2": 2.86, "ceramic_surface_energy_mean_of_both_faces_J_per_m2": 1.52, "first_layer_above_highest_ceramic_atom_angstrom": 2.23, "first_layer_to_nearest_ceramic_atom": {"Ta–Sr": {"least_angstrom": 4.34, "mean_angstrom": 4.87, "film_atoms": 9, "film_atoms_near_the_least": 5, "near_means_within_angstrom": 0.35}, "Ta–O": {"least_angstrom": 2.03, "mean_angstrom": 2.71, "film_atoms": 9, "film_atoms_near_the_least": 5, "near_means_within_angstrom": 0.35}, "Ta–Hf": {"least_angstrom": 2.91, "mean_angstrom": 3.12, "film_atoms": 9, "film_atoms_near_the_least": 7, "near_means_within_angstrom": 0.35}}, "in_the_top_angstrom_of_a_cell_of_the_bare_face": "4 O and 2 Hf", "area_angstrom2": 66.5, "film_principal_strains": [0.0105, -0.0474], "angle_as_laid_between_film_shortest_in_plane_bond_and_face_shortest_repeat_degrees": 26.5, "k_mesh": [3, 3, 1], "electron_barrier_with_HSE06_edges_eV": 1.89, "ceramic_HSE06_gap_on_its_mesh_eV": 5.88, "barrier_range_over_the_middle_atoms_eV": 0.6, "barrier_definition": "The bulk's HSE06 conduction edge, lined up on the electrostatic potential at the slab's middle atoms, less the slab's r²SCAN+rVV10 Fermi level. The range is the span of those atoms' line-ups. That span is between single sites of a thin, relaxed slab, and isn't the mean's error. In 173 test designs the innermost atoms alone moved the mean by at most about 0.25 eV.", "bulk_HSE06_and_r2SCAN_edges_seconds_on_16_CPUs": 79, "crystals": ["SrHfO₃ is indexed in Pnma, with a = 5.781 Å, b = 8.139 Å, c = 5.754 Å, as DFT relaxed it. It started from the Materials Project's entry mp-3378, which PET-MAD relaxed first."], "structure_relaxed_by_PET_MAD": {"cell_angstrom": [[5.754, 5.781, 0.0], [-5.754, 5.781, 0.0], [0.0, 0.0, 26.852]], "elements": ["Sr", "Sr", "Sr", "Sr", "O", "O", "O", "O", "O", "O", "O", "O", "Hf", "Hf", "Hf", "Hf", "O", "O", "O", "O", "Sr", "Sr", "Sr", "Sr", "O", "O", "O", "O", "O", "O", "O", "O", "Hf", "Hf", "Hf", "Hf", "O", "O", "O", "O", "Ta", "Ta", "Ta", "Ta", "Ta", "Ta", "Ta", "Ta", "Ta", "Ta", "Ta", "Ta", "Ta", "Ta", "Ta", "Ta", "Ta", "Ta", "Ta", "Ta", "Ta", "Ta", "Ta", "Ta", "Ta", "Ta", "Ta", "Ta", "Ta", "Ta", "Ta", "Ta", "Ta", "Ta", "Ta", "Ta"], "positions_angstrom": [[-0.099, 5.559, 5.641], [-0.099, 11.34, 5.641], [-2.777, 8.449, 5.642], [2.976, 8.449, 5.642], [-0.382, 8.822, 5.5], [-0.382, 3.041, 5.5], [-2.494, 5.931, 5.5], [3.26, 5.931, 5.5], [1.665, 4.096, 7.228], [1.665, 9.878, 7.228], [-4.542, 6.987, 7.228], [1.212, 6.987, 7.228], [-2.884, 5.756, 7.483], [2.87, 5.756, 7.483], [0.007, 2.865, 7.483], [0.007, 8.646, 7.483], [-1.251, 10.305, 7.822], [-1.251, 4.524, 7.822], [-1.626, 7.414, 7.822], [4.128, 7.414, 7.822], [2.902, 3.093, 9.558], [-2.841, 3.004, 9.638], [0.009, 6.009, 9.56], [-0.011, 0.111, 9.543], [2.505, 5.76, 9.676], [-3.314, 5.65, 9.57], [0.38, 2.667, 9.581], [0.459, 8.612, 9.594], [-1.587, 7.391, 11.097], [-1.753, 1.714, 11.77], [4.488, 4.511, 11.173], [-1.192, 4.516, 11.121], [-0.048, 2.917, 11.54], [-0.056, 8.728, 11.574], [-2.792, 5.825, 11.517], [2.894, 5.693, 11.772], [0.954, 0.883, 11.842], [1.093, 6.912, 11.978], [1.826, 3.726, 11.899], [-3.865, 3.974, 11.899], [2.133, 9.843, 13.918], [0.925, 7.125, 13.988], [5.284, 10.419, 14.336], [0.615, 12.116, 13.807], [-0.8, 9.372, 14.448], [3.638, 12.586, 14.382], [4.112, 7.878, 13.982], [-2.74, 11.299, 14.668], [1.853, 14.742, 13.946], [3.839, 10.254, 16.577], [2.615, 7.677, 16.595], [1.275, 5.11, 16.659], [1.967, 12.227, 16.566], [0.752, 9.613, 16.629], [-0.596, 7.061, 16.631], [0.064, 14.154, 16.506], [-1.095, 11.598, 16.685], [-2.487, 8.996, 16.64], [2.303, 9.962, 19.022], [1.024, 7.392, 19.022], [5.499, 10.604, 19.022], [0.385, 11.889, 19.022], [-0.894, 9.319, 19.022], [3.582, 12.531, 19.022], [4.221, 8.035, 19.022], [-2.812, 11.246, 19.022], [1.664, 14.458, 19.022], [3.901, 10.283, 21.352], [2.623, 7.713, 21.352], [1.344, 5.144, 21.352], [1.983, 12.21, 21.352], [0.705, 9.64, 21.352], [-0.574, 7.071, 21.352], [0.065, 14.137, 21.352], [-1.213, 11.568, 21.352], [-2.492, 8.998, 21.352]]}, "structure_relaxed_by_DFT": {"cell_angstrom": [[5.754, 5.781, 0.0], [-5.754, 5.781, 0.0], [0.0, 0.0, 26.852]], "elements": ["Sr", "Sr", "Sr", "Sr", "O", "O", "O", "O", "O", "O", "O", "O", "Hf", "Hf", "Hf", "Hf", "O", "O", "O", "O", "Sr", "Sr", "Sr", "Sr", "O", "O", "O", "O", "O", "O", "O", "O", "Hf", "Hf", "Hf", "Hf", "O", "O", "O", "O", "Ta", "Ta", "Ta", "Ta", "Ta", "Ta", "Ta", "Ta", "Ta", "Ta", "Ta", "Ta", "Ta", "Ta", "Ta", "Ta", "Ta", "Ta", "Ta", "Ta", "Ta", "Ta", "Ta", "Ta", "Ta", "Ta", "Ta", "Ta", "Ta", "Ta", "Ta", "Ta", "Ta", "Ta", "Ta", "Ta"], "positions_angstrom": [[-0.099, 5.559, 5.641], [-0.099, 11.34, 5.641], [-2.777, 8.449, 5.642], [2.976, 8.449, 5.642], [-0.382, 8.822, 5.5], [-0.382, 3.041, 5.5], [-2.494, 5.931, 5.5], [3.26, 5.931, 5.5], [1.665, 4.096, 7.228], [1.665, 9.878, 7.228], [-4.542, 6.987, 7.228], [1.212, 6.987, 7.228], [-2.884, 5.756, 7.483], [2.87, 5.756, 7.483], [0.007, 2.865, 7.483], [0.007, 8.646, 7.483], [-1.251, 10.305, 7.822], [-1.251, 4.524, 7.822], [-1.626, 7.414, 7.822], [4.128, 7.414, 7.822], [2.906, 3.103, 9.544], [-2.85, 2.993, 9.629], [0.012, 6.016, 9.545], [-0.02, 0.116, 9.537], [2.493, 5.78, 9.651], [-3.34, 5.642, 9.551], [0.404, 2.674, 9.558], [0.463, 8.615, 9.576], [-1.599, 7.387, 11.047], [-1.734, 1.713, 11.708], [4.463, 4.505, 11.127], [-1.203, 4.5, 11.06], [-0.035, 2.911, 11.506], [-0.082, 8.74, 11.553], [-2.774, 5.813, 11.482], [2.891, 5.711, 11.749], [0.953, 0.902, 11.811], [1.086, 6.92, 11.926], [1.797, 3.777, 11.874], [-3.892, 3.985, 11.879], [2.092, 9.832, 13.904], [0.893, 7.122, 13.939], [5.327, 10.418, 14.357], [0.649, 12.148, 13.798], [-0.791, 9.392, 14.431], [3.614, 12.573, 14.37], [4.108, 7.934, 13.981], [-2.73, 11.359, 14.654], [1.907, 14.777, 13.929], [3.832, 10.251, 16.594], [2.584, 7.717, 16.547], [1.281, 5.122, 16.679], [1.998, 12.24, 16.567], [0.729, 9.639, 16.625], [-0.599, 7.064, 16.625], [0.082, 14.161, 16.5], [-1.099, 11.621, 16.677], [-2.473, 9.015, 16.653], [2.303, 9.966, 18.98], [1.024, 7.396, 18.98], [5.499, 10.608, 18.98], [0.385, 11.893, 18.98], [-0.894, 9.324, 18.98], [3.581, 12.535, 18.98], [4.221, 8.039, 18.98], [-2.812, 11.25, 18.98], [1.664, 14.462, 18.98], [3.901, 10.287, 21.31], [2.622, 7.718, 21.31], [1.344, 5.148, 21.31], [1.983, 12.214, 21.31], [0.704, 9.645, 21.31], [-0.574, 7.075, 21.31], [0.065, 14.141, 21.31], [-1.213, 11.572, 21.31], [-2.492, 9.002, 21.31]]}, "run_times": ["search of a film's placings with PET-MAD (76 atoms): 47 s on 16 vCPUs (Intel Xeon).", "r²SCAN+rVV10 relaxation of a slab, 5 runs (36 to 76 atoms): 40 to 270 s each on 16 vCPUs (AMD EPYC, Intel Xeon).", "r²SCAN+rVV10 levels of a slab (76 atoms): 47 s on 16 vCPUs (AMD EPYC)."]}